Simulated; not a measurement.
{"series": "CCHCHCCCHCHC*, on the clean faces of conductors", "what_changes": "the face", "about": "These values are gathered from the members' own records, and the series may have further members that aren't given here. A pair of members is compared in the methods that have both. The methods disagree on it if two put it in opposite orders, each by more than any stated margin, and it's otherwise too close to tell if one is within that margin. Signs are counted likewise. A percentage is null where the mean size is within the margin. Agreement between methods doesn't show that they're right.", "quantities": [{"quantity": "the energy of 8 CH4(g) → CCHCHCCCHCHC* + 14 H2(g), in eV", "methods_and_checks": ["Plane-wave PAW DFT. rev-vdW-DF2 made the structures and vibrations, from starts that learned potentials proposed, and r²SCAN+rVV10, optB88-vdW and RPBE are single points on those structures. optB88-vdW is close kin to rev-vdW-DF2, so their agreement shows little, and RPBE has no dispersion, so it binds large fragments too weakly. A star marks what is adsorbed. Each fragment is alone in its cell on a clean face, where a film that grows is crowded and rough. Energies are electronic, with no zero-point energy unless they say so. Against 9 binding energies of H, O and small molecules on Ru, Rh and Ir, derived from measurements, the mean absolute error was 0.33 eV (29% of the mean size) in rev-vdW-DF2, 0.49 (43%) in r²SCAN+rVV10, 0.33 (29%) in optB88-vdW and 0.29 (25%) in RPBE. In rev-vdW-DF2, all of them were too strong. RPBE's error is mostly that of NH₃ and two alkanes, which it binds too weakly or not at all. In rev-vdW-DF2, 7 differences between them of over 0.2 eV (0.61 on average) were 25% off, and 100% had the right sign. So rev-vdW-DF2 missed our pass mark (0.2 eV and 25%, with differences under 50% off and 85% right in sign). Trends between faces are barely tested. No measured case had a halogen, a precursor or a large ligand, or was on Mo or a compound."], "members": [{"member": "Ir(100)", "rev-vdW-DF2": 7.11, "r²SCAN+rVV10": 7.8, "optB88-vdW": 7.37, "RPBE": 9.95}, {"member": "Pt(111)", "rev-vdW-DF2": 8.86, "r²SCAN+rVV10": 9.67, "optB88-vdW": 8.96, "RPBE": 11.41}], "agreement": {"margin": 0.05, "all methods but RPBE": {"on_each_member's_sign": {"agree": 2, "disagree": 0}, "on_each_pair's_order": {"agree": 1, "disagree": 0}}, "all methods": {"on_each_member's_sign": {"agree": 2, "disagree": 0}, "on_each_pair's_order": {"agree": 1, "disagree": 0}}, "r²SCAN+rVV10 against rev-vdW-DF2": {"on_each_member's_sign": {"agree": 2, "disagree": 0}, "on_each_pair's_order": {"agree": 1, "disagree": 0}, "mean_difference": 0.75, "mean_absolute_difference_as_percent_of_the_mean_size": 9.4, "mean_absolute_difference_in_changes_between_members_as_percent_of_their_mean_size": 6.9}, "optB88-vdW against rev-vdW-DF2": {"on_each_member's_sign": {"agree": 2, "disagree": 0}, "on_each_pair's_order": {"agree": 1, "disagree": 0}, "mean_difference": 0.18, "mean_absolute_difference_as_percent_of_the_mean_size": 2.3, "mean_absolute_difference_in_changes_between_members_as_percent_of_their_mean_size": 9.1}, "RPBE against rev-vdW-DF2": {"on_each_member's_sign": {"agree": 2, "disagree": 0}, "on_each_pair's_order": {"agree": 1, "disagree": 0}, "mean_difference": 2.69, "mean_absolute_difference_as_percent_of_the_mean_size": 33.8, "mean_absolute_difference_in_changes_between_members_as_percent_of_their_mean_size": 16.6}}}]}